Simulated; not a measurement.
{"formula": "Ca3OsO6", "space_group": "P2_1/c", "property": "infrared spectrum", "method": {"name": "PBEsol+U (U = 2.5 eV on Os), from the harmonic vibrations at Γ and the Born charges", "program": "dft", "known_error": "In our tests of r²SCAN on 200 measured infrared and Raman lines of 41 crystals, half of the frequencies were within 1.6% and nine in ten within 7%, soft ones worst, but no intensity was compared with a measurement; none of those tests was on a magnet or was in PBEsol+U."}, "notes": ["By symmetry, the optical modes are 12Ag + 12Bg, seen in Raman spectra alone; and 17Au + 16Bu, seen in infrared spectra alone.", "Only a few kinds of bond are examined in naming a mode's motion, so it may also stretch others.", "The lines are at their harmonic, transverse frequencies. Stability away from Γ wasn't calculated. Intensities are areas, averaged over directions and for a mole of the formula as it's written. A relative one has the largest as 100, and is null where symmetry forbids the line. Brackets give the direction of the field that is absorbed. Only the main shares of the kinetic energy are given.", "The values leave out spin–orbit coupling.", "The remaining notes are on the crystal's structure and ground state.", "The measured crystal that matches it was made under high pressure, and may be only metastable at normal pressure.", "The magnetic orders were compared without spin–orbit coupling, which is strong on Os, and can change which is lowest.", "r²SCAN can choose the wrong magnetic order, or give one to a crystal that really has none."], "caution": "The crystal's structure or ground state is in some doubt; see the notes after the results.", "values": {"infrared_active_lines": 33, "strongest_line_cm-1": 567, "its_intensity_km_per_mol": 1728, "total_intensity_km_per_mol": 10180, "highest_polar_longitudinal_frequency_cm-1": 683, "lines": [{"frequency_cm-1": 78, "symmetry": "Au (∥ b)", "relative_intensity": 0, "raman_active": false, "kinetic_energy": "Os 55%, O 25%, Ca 19%", "motion": "shifts OsO₆ groups"}, {"frequency_cm-1": 94, "symmetry": "Bu (⊥ b)", "relative_intensity": 7, "raman_active": false, "kinetic_energy": "Os 60%, O 26%", "motion": "shifts OsO₆ groups"}, {"frequency_cm-1": 115, "symmetry": "Au (∥ b)", "relative_intensity": 0, "raman_active": false, "kinetic_energy": "Os 65%, Ca 19%, O 16%", "motion": "shifts OsO₆ groups"}, {"frequency_cm-1": 118, "symmetry": "Bg", "relative_intensity": null, "raman_active": true, "kinetic_energy": "O 56%, Ca 44%"}, {"frequency_cm-1": 119, "symmetry": "Ag", "relative_intensity": null, "raman_active": true, "kinetic_energy": "Ca 58%, O 42%"}, {"frequency_cm-1": 140, "symmetry": "Ag", "relative_intensity": null, "raman_active": true, "kinetic_energy": "O 67%, Ca 33%", "motion": "turns OsO₆ groups"}, {"frequency_cm-1": 143, "symmetry": "Au (∥ b)", "relative_intensity": 0, "raman_active": false, "kinetic_energy": "Ca 85%"}, {"frequency_cm-1": 154, "symmetry": "Bu (⊥ b)", "relative_intensity": 13, "raman_active": false, "kinetic_energy": "Ca 75%, O 15%"}, {"frequency_cm-1": 157, "symmetry": "Bu (⊥ b)", "relative_intensity": 7, "raman_active": false, "kinetic_energy": "Ca 76%, Os 16%"}, {"frequency_cm-1": 167, "symmetry": "Au (∥ b)", "relative_intensity": 2, "raman_active": false, "kinetic_energy": "Ca 81%"}, {"frequency_cm-1": 179, "symmetry": "Bg", "relative_intensity": null, "raman_active": true, "kinetic_energy": "Ca 82%, O 18%"}, {"frequency_cm-1": 182, "symmetry": "Ag", "relative_intensity": null, "raman_active": true, "kinetic_energy": "Ca 93%"}, {"frequency_cm-1": 195, "symmetry": "Bg", "relative_intensity": null, "raman_active": true, "kinetic_energy": "O 68%, Ca 32%", "motion": "turns OsO₆ groups"}, {"frequency_cm-1": 197, "symmetry": "Bu (⊥ b)", "relative_intensity": 23, "raman_active": false, "kinetic_energy": "Ca 67%, O 17%, Os 17%"}, {"frequency_cm-1": 204, "symmetry": "Au (∥ b)", "relative_intensity": 21, "raman_active": false, "kinetic_energy": "Ca 64%, O 31%"}, {"frequency_cm-1": 213, "symmetry": "Au (∥ b)", "relative_intensity": 2, "raman_active": false, "kinetic_energy": "Ca 69%, Os 25%"}, {"frequency_cm-1": 215, "symmetry": "Bg", "relative_intensity": null, "raman_active": true, "kinetic_energy": "Ca 55%, O 45%"}, {"frequency_cm-1": 235, "symmetry": "Au (∥ b)", "relative_intensity": 0, "raman_active": false, "kinetic_energy": "O 82%, Ca 15%", "motion": "bends OsO₆ groups"}, {"frequency_cm-1": 235, "symmetry": "Bu (⊥ b)", "relative_intensity": 18, "raman_active": false, "kinetic_energy": "Ca 83%"}, {"frequency_cm-1": 236, "symmetry": "Ag", "relative_intensity": null, "raman_active": true, "kinetic_energy": "O 67%, Ca 33%", "motion": "turns OsO₆ groups"}, {"frequency_cm-1": 239, "symmetry": "Bg", "relative_intensity": null, "raman_active": true, "kinetic_energy": "O 51%, Ca 49%"}, {"frequency_cm-1": 241, "symmetry": "Ag", "relative_intensity": null, "raman_active": true, "kinetic_energy": "Ca 60%, O 40%"}, {"frequency_cm-1": 264, "symmetry": "Bu (⊥ b)", "relative_intensity": 23, "raman_active": false, "kinetic_energy": "Ca 73%, O 22%"}, {"frequency_cm-1": 272, "symmetry": "Au (∥ b)", "relative_intensity": 6, "raman_active": false, "kinetic_energy": "Ca 51%, O 42%"}, {"frequency_cm-1": 276, "symmetry": "Bu (⊥ b)", "relative_intensity": 7, "raman_active": false, "kinetic_energy": "Ca 48%, O 45%"}, {"frequency_cm-1": 279, "symmetry": "Bg", "relative_intensity": null, "raman_active": true, "kinetic_energy": "O 73%, Ca 27%", "motion": "turns OsO₆ groups"}, {"frequency_cm-1": 284, "symmetry": "Bu (⊥ b)", "relative_intensity": 1, "raman_active": false, "kinetic_energy": "O 73%", "motion": "bends OsO₆ groups"}, {"frequency_cm-1": 285, "symmetry": "Au (∥ b)", "relative_intensity": 1, "raman_active": false, "kinetic_energy": "Ca 66%, O 30%"}, {"frequency_cm-1": 287, "symmetry": "Ag", "relative_intensity": null, "raman_active": true, "kinetic_energy": "O 83%, Ca 17%", "motion": "turns OsO₆ groups"}, {"frequency_cm-1": 302, "symmetry": "Au (∥ b)", "relative_intensity": 5, "raman_active": false, "kinetic_energy": "O 56%, Ca 38%", "motion": "bends OsO₆ groups"}, {"frequency_cm-1": 307, "symmetry": "Bu (⊥ b)", "relative_intensity": 6, "raman_active": false, "kinetic_energy": "O 60%, Ca 22%, Os 17%", "motion": "bends OsO₆ groups"}, {"frequency_cm-1": 335, "symmetry": "Au (∥ b)", "relative_intensity": 7, "raman_active": false, "kinetic_energy": "O 69%, Ca 19%", "motion": "bends OsO₆ groups"}, {"frequency_cm-1": 357, "symmetry": "Au (∥ b)", "relative_intensity": 44, "raman_active": false, "kinetic_energy": "O 71%, Ca 19%", "motion": "bends OsO₆ groups"}, {"frequency_cm-1": 360, "symmetry": "Bu (⊥ b)", "relative_intensity": 13, "raman_active": false, "kinetic_energy": "O 48%, Ca 43%"}, {"frequency_cm-1": 369, "symmetry": "Bu (⊥ b)", "relative_intensity": 33, "raman_active": false, "kinetic_energy": "O 85%", "motion": "bends OsO₆ groups"}, {"frequency_cm-1": 369, "symmetry": "Ag", "relative_intensity": null, "raman_active": true, "kinetic_energy": "O 95%", "motion": "bends OsO₆ groups"}, {"frequency_cm-1": 388, "symmetry": "Bg", "relative_intensity": null, "raman_active": true, "kinetic_energy": "O 95%", "motion": "bends OsO₆ groups"}, {"frequency_cm-1": 392, "symmetry": "Bu (⊥ b)", "relative_intensity": 45, "raman_active": false, "kinetic_energy": "O 76%", "motion": "bends OsO₆ groups"}, {"frequency_cm-1": 408, "symmetry": "Ag", "relative_intensity": null, "raman_active": true, "kinetic_energy": "O 100%", "motion": "bends OsO₆ groups"}, {"frequency_cm-1": 411, "symmetry": "Au (∥ b)", "relative_intensity": 8, "raman_active": false, "kinetic_energy": "O 77%", "motion": "bends OsO₆ groups"}, {"frequency_cm-1": 418, "symmetry": "Ag", "relative_intensity": null, "raman_active": true, "kinetic_energy": "O 100%", "motion": "bends OsO₆ groups"}, {"frequency_cm-1": 421, "symmetry": "Bg", "relative_intensity": null, "raman_active": true, "kinetic_energy": "O 98%", "motion": "bends OsO₆ groups"}, {"frequency_cm-1": 423, "symmetry": "Bu (⊥ b)", "relative_intensity": 4, "raman_active": false, "kinetic_energy": "O 87%", "motion": "bends OsO₆ groups"}, {"frequency_cm-1": 435, "symmetry": "Bg", "relative_intensity": null, "raman_active": true, "kinetic_energy": "O 99%", "motion": "bends OsO₆ groups"}, {"frequency_cm-1": 441, "symmetry": "Au (∥ b)", "relative_intensity": 0, "raman_active": false, "kinetic_energy": "O 86%", "motion": "bends OsO₆ groups"}, {"frequency_cm-1": 519, "symmetry": "Ag", "relative_intensity": null, "raman_active": true, "kinetic_energy": "O 99%", "motion": "stretches Os–O antisymmetrically"}, {"frequency_cm-1": 562, "symmetry": "Bu (⊥ b)", "relative_intensity": 79, "raman_active": false, "kinetic_energy": "O 93%", "motion": "stretches Os–O antisymmetrically"}, {"frequency_cm-1": 567, "symmetry": "Au (∥ b)", "relative_intensity": 100, "raman_active": false, "kinetic_energy": "O 93%", "motion": "stretches Os–O antisymmetrically"}, {"frequency_cm-1": 577, "symmetry": "Ag", "relative_intensity": null, "raman_active": true, "kinetic_energy": "O 100%", "motion": "stretches Os–O antisymmetrically"}, {"frequency_cm-1": 578, "symmetry": "Bu (⊥ b)", "relative_intensity": 73, "raman_active": false, "kinetic_energy": "O 94%", "motion": "stretches Os–O antisymmetrically"}, {"frequency_cm-1": 585, "symmetry": "Bg", "relative_intensity": null, "raman_active": true, "kinetic_energy": "O 99%", "motion": "stretches Os–O antisymmetrically"}, {"frequency_cm-1": 590, "symmetry": "Au (∥ b)", "relative_intensity": 3, "raman_active": false, "kinetic_energy": "O 91%", "motion": "stretches Os–O antisymmetrically"}, {"frequency_cm-1": 591, "symmetry": "Bu (⊥ b)", "relative_intensity": 33, "raman_active": false, "kinetic_energy": "O 91%", "motion": "stretches Os–O antisymmetrically"}, {"frequency_cm-1": 604, "symmetry": "Bg", "relative_intensity": null, "raman_active": true, "kinetic_energy": "O 99%", "motion": "stretches Os–O"}, {"frequency_cm-1": 622, "symmetry": "Au (∥ b)", "relative_intensity": 3, "raman_active": false, "kinetic_energy": "O 90%", "motion": "stretches Os–O antisymmetrically"}, {"frequency_cm-1": 678, "symmetry": "Bg", "relative_intensity": null, "raman_active": true, "kinetic_energy": "O 99%", "motion": "stretches Os–O"}, {"frequency_cm-1": 752, "symmetry": "Ag", "relative_intensity": null, "raman_active": true, "kinetic_energy": "O 100%", "motion": "stretches Os–O symmetrically"}]}, "structure": {"cell": {"a": 5.531, "b": 5.797, "c": 9.658, "beta": 124.6}, "sites": [["Ca", "2a", 0, 0, 0], ["Ca", "4e", 0.2249, 0.0614, 0.7447], ["Os", "2d", 0.5, 0, 0.5], ["O", "4e", 0.1603, 0.1811, 0.4434], ["O", "4e", 0.2654, 0.7261, 0.4321], ["O", "4e", 0.3889, 0.0478, 0.2745]], "relaxed_in": "r²SCAN", "starting_structure": "a measured one from the Crystallography Open Database"}, "ground_state": {"method": "r²SCAN", "program": "dft", "energy_above_hull_meV_per_atom": 0, "magnetic_order": "antiferromagnetic"}, "notes_on_the_results": {"notes": ["In r²SCAN the gap is under 0.3 eV, so the crystal was relaxed again in PBEsol+U, with a U of 2.5 eV on Os. These results are for that crystal, and the structure that is given is the one from which it began. The new cell is 1.3% smaller, and its gap on the k-mesh is 0.33 eV.", "The Born charges, as means over directions and each element's atoms, are 2.64 for Ca, 6.61 for Os and −2.42 for O. A line's dipole needn't follow from the mean Born charges, since their principal values run from 2.23 to 3.25 for Ca and from −4.19 to −1.37 for O.", "The remaining notes are on the crystal's structure and ground state.", "The ground state's band edges weren't searched for again with spin–orbit coupling, so its gap with that may be too wide.", "Without a U, the gap in r²SCAN of a compound with moments on an open d shell can be several times too narrow."]}, "run_times": {"this_property": ["PBEsol+U single point, 6 runs (40 atoms, 16 k-points, spin-polarised): 24 to 36 s each on 4 vCPUs (AMD EPYC), summing to 3.2 min.", "PBEsol+U single point, 2 runs (40 atoms, spin-polarised): 30 s (80 k-points) and 49 s (96 k-points) on 16 vCPUs (AMD EPYC).", "PBEsol+U search for the lowest filling of the orbitals (40 atoms, 9 k-points, spin-polarised, light settings): 4.1 min on 4 vCPUs (AMD EPYC).", "PBEsol+U relaxation (40 atoms, 36 k-points, spin-polarised, 6 steps): 23 s on 16 vCPUs (AMD EPYC).", "PBEsol+U single point with band energies, 3 runs (40 atoms, 80 k-points, spin-polarised): from 30 s (bands at 10 k-points) to 93 s (bands at 108 k-points) on 16 vCPUs (AMD EPYC), summing to 3.0 min.", "PBEsol+U DFPT Γ-point phonons, permittivity and Born charges with their ground state (40 atoms, 80 k-points, further k-points of its own for the field's response, spin-polarised): 22 min on 16 vCPUs (AMD EPYC).", "Together these used 7.7 vCPU-hours."]}}